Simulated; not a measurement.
{"formula": "Pb2ZrTiO6", "space_group": "R3m", "property": "a dopant's or impurity's charge states, levels and formation energy", "of": {"defect": "interstitial Cl"}, "series": ["Guests between the atoms in Pb2ZrTiO6 (R3m)", "Cl between the atoms in different crystals"], "results": {"r²SCAN": {"method": {"name": "r²SCAN supercell at one k-point, searched from several starting structures in PBEsol, corrected for its size, and set against HSE06's band edges", "program": "VASP 6.6.1 for the supercells and the alignment of the band edges, and our DFT code for the host's permittivities, gap in HSE06 and competing phases, with our own scripts for the search, the relaxations and the size correction", "known_error": "As it's run here, against 10 measured levels of interstitials (all in Si or Ge), this method was 0.08 eV off on average, or 7% of the gap (18% at worst), where guessing mid-gap is 27% off. Any that it didn't find in the gap (2) count as at its edge. That passed our mark. The tests of the method as it's run here weren't blind: the calculation, and our rules for which values count, were refined after results on those cases had been seen, though nothing was fitted to them. Formation energies were checked only for 8 interstitial 3d metals in Si, and were 0.43 eV (16%) from measured ones on average, and mostly too low.", "formation_energies": "They are VASP's, and aren't shifted to our DFT code's, since no repeat in that code gave one. Only one of the host's elements is set by our DFT code's formation energy of the host. VASP's PAW files here are lighter, and on 247 binary compounds such files' formation energies differed from our DFT code's by 2% on average, but by up to 0.6 eV an ion in oxides."}, "values": {"stable_charges": null, "transition_levels": null, "formation_energy_with_fermi_level_at_valence_band_top_eV": null, "formation_energy_with_fermi_level_in_mid_gap_eV": null}}, "HSE06": {"method": {"name": "HSE06 supercell at one k-point, with the atoms relaxed from where r²SCAN left them after a search in PBEsol, and corrected for its size", "program": "Our DFT code, after the semilocal runs in VASP 6.6.1, with our own scripts for the search, the relaxations and the size correction", "known_error": "As it's run here, against 9 measured levels of interstitials (all in Si or Ge), this method was 0.13 eV off on average, or 12% of the gap (28% at worst), where guessing mid-gap is 26% off. Any that it didn't find in the gap (2) count as at its edge. That missed our pass mark, since it lacked over a fifth of the levels. It gave no value for 1 more. The tests of the method as it's run here weren't blind: the calculation, and our rules for which values count, were refined after results on those cases had been seen, though nothing was fitted to them."}, "values": {"stable_charges": null, "transition_levels": null}}, "DD-RSH-CAM": {"method": {"name": "DD-RSH-CAM supercell at one k-point, with the atoms relaxed from where r²SCAN left them after a search in PBEsol, and corrected for its size", "program": "Our DFT code, after the semilocal runs in VASP 6.6.1, with our own scripts for the search, the relaxations and the size correction", "known_error": "As it's run here, against 9 measured levels of interstitials (all in Si or Ge), this method was 0.23 eV off on average, or 20% of the gap (54% at worst), and mostly too high, where guessing mid-gap is 26% off. Any that it didn't find in the gap (2) count as at its edge. That missed our pass mark, since it lacked over a fifth of the levels. It gave no value for 1 more. The tests of the method as it's run here weren't blind: the calculation, and our rules for which values count, were refined after results on those cases had been seen, though nothing was fitted to them."}, "values": {"stable_charges": null, "transition_levels": null}}}, "agreement": "No functional gave this defect settled charges or levels, so there are none to compare.", "explaining_quantities": {"about": "These are for the first supercell, and the charges that came out stable, except those whose energy is only an estimate. Each functional relaxes from the last one's structure, and stops once it's predicted to gain under 8 meV more (16 in r²SCAN, after its first step), so distances may be a few hundredths of an Å off its own minimum, or still the last one's. One k-point can split bonds that should be equal, by as much as 6% for a soft centre in a narrow gap, and so a splitting of that size doesn't show a real distortion. A guest's move off its site may be false too. Orbitals are Kohn–Sham ones at the supercell's one k-point, which misses the band edges, and count from that functional's own valence-band top with no correction for the cell's charge, so they aren't transition levels. The nearest atoms needn't all be bonded.", "host_band_edges_on_r²SCAN's_structure_with_the_mean_potentials_aligned": {"r²SCAN": {"valence_band_top_eV": 0.0, "conduction_band_bottom_eV": 2.99}, "HSE06": {"valence_band_top_eV": -0.43, "conduction_band_bottom_eV": 3.45}}, "r²SCAN": {"moments_and_shares": "within VASP's atomic spheres", "by_charge": {"+1": {"is_settled": false, "nearest_atoms_Å": {"Ti": [2.37], "Zr": [2.47], "O": [2.81, 2.88, 2.88, 2.96], "Pb": [2.89]}, "largest_move_of_a_host_atom_Å": 2.46, "the_cell's_moment_μB": 0, "highest_filled_orbital": {"eV": -0.08, "percent_on_the_guest": 1}, "lowest_empty_orbital": {"eV": 2.92, "percent_on_the_guest": 0}}, "-1": {"is_settled": false, "nearest_atoms_Å": {"Ti": [2.46], "O": [2.51, 2.51, 2.73, 2.74], "Zr": [2.72, 2.78], "Pb": [2.73, 2.76]}, "largest_move_of_a_host_atom_Å": 0.88, "the_cell's_moment_μB": 0, "highest_filled_orbital": {"eV": 0.25, "percent_on_the_guest": 11}, "lowest_empty_orbital": {"eV": 3.0, "percent_on_the_guest": 0}}}}, "HSE06": {"moments_and_shares": "Hirshfeld's and Voronoi's, in our DFT code", "by_charge": {"+1": {"is_settled": false, "nearest_atoms_Å": {"Ti": [2.38], "Zr": [2.46], "O": [2.81, 2.87, 2.89, 2.96], "Pb": [2.95]}, "largest_move_of_a_host_atom_Å": 2.47, "the_cell's_moment_μB": 0, "highest_filled_orbital": {"eV": -0.13, "percent_on_the_guest": 1}, "lowest_empty_orbital": {"eV": 3.91, "percent_on_the_guest": 0}}, "-1": {"is_settled": false, "nearest_atoms_Å": {"Ti": [2.45], "O": [2.49, 2.49, 2.73, 2.73], "Zr": [2.73, 2.77], "Pb": [2.74, 2.77]}, "largest_move_of_a_host_atom_Å": 0.89, "the_cell's_moment_μB": 0, "highest_filled_orbital": {"eV": 0.28, "percent_on_the_guest": 12}, "lowest_empty_orbital": {"eV": 3.94, "percent_on_the_guest": 1}}}}, "DD-RSH-CAM": {"moments_and_shares": "Hirshfeld's and Voronoi's, in our DFT code", "by_charge": {"+1": {"is_settled": false, "nearest_atoms_Å": {"Ti": [2.38], "Zr": [2.47], "O": [2.8, 2.88, 2.9, 2.95]}, "largest_move_of_a_host_atom_Å": 2.48, "the_cell's_moment_μB": 0, "highest_filled_orbital": {"eV": -0.17, "percent_on_the_guest": 2}, "lowest_empty_orbital": {"eV": 4.59, "percent_on_the_guest": 0}}, "-1": {"is_settled": false, "nearest_atoms_Å": {"Ti": [2.44], "O": [2.47, 2.47, 2.73, 2.73], "Zr": [2.73, 2.77], "Pb": [2.74, 2.78]}, "largest_move_of_a_host_atom_Å": 0.9, "the_cell's_moment_μB": 0, "highest_filled_orbital": {"eV": 0.33, "percent_on_the_guest": 13}, "lowest_empty_orbital": {"eV": 4.6, "percent_on_the_guest": 1}}}}}, "structure": {"host": {"relaxed_in": "r²SCAN", "relaxed_by": "our DFT code", "cell": {"a": 5.734, "c": 14.243}, "sites": [["Pb", "3a", 0, 0, 0], ["Pb", "3a", 0, 0, 0.4975], ["Zr", "3a", 0, 0, 0.7297], ["Ti", "3a", 0, 0, 0.2297], ["O", "9b", 0.1667, 0.8333, 0.2936], ["O", "9b", 0.1768, 0.8232, 0.7988]], "starting_structure": "a calculated one from the Materials Project"}, "defect_in_r²SCAN": {"supercell_vectors_Å": [[5.734, -6.621, -4.748], [-2.867, 8.276, -4.748], [5.734, 6.621, 4.748]], "the_16_nearest_atoms_from_the_guest_by_charge_Å": {"+1, not settled": [["Ti", -1.86, -1.14, 0.94], ["Zr", 1.49, 0.81, -1.8], ["O", -0.59, 1.31, -2.42], ["O", -0.47, -1.97, 2.05], ["O", -1.89, 0.43, 2.13], ["Pb", 1.47, 0.83, 2.34], ["O", -1.54, -2.48, -0.48], ["O", 2.93, -0.07, -0.59], ["O", -2.94, -0.22, -0.46], ["O", 1.56, 2.52, -0.66], ["Pb", 1.51, -2.67, -0.34], ["Pb", -1.74, 2.61, -0.22], ["O", 1.28, -1.03, -2.81], ["Pb", -1.88, -1.03, -2.59], ["O", -0.11, 3.0, 1.76], ["O", 2.63, -1.8, 1.69]], "-1, not settled": [["Ti", 1.23, -0.74, -1.99], ["O", 1.76, 1.26, -1.26], ["O", -0.15, -2.15, -1.28], ["Zr", -1.55, -2.21, 0.38], ["Pb", -2.18, 1.22, -1.09], ["O", -1.91, -0.74, 1.81], ["O", -0.32, 2.01, 1.83], ["Pb", 1.66, -0.87, 2.02], ["Zr", 1.15, 2.5, 0.42], ["O", -0.21, 0.11, -3.08], ["O", 2.62, -1.39, -0.86], ["Ti", -1.6, 0.95, 2.83], ["O", 2.65, 1.65, 1.46], ["O", -0.38, 3.36, -0.85], ["O", -3.05, -1.48, -0.95], ["O", -0.2, -3.25, 1.48]]}}}, "notes": {"on all the methods": ["Charges from +1 to −1 were calculated, in a supercell of 60 atoms whose images lie 10.0 Å apart. There, at one mean-value k-point, away from Γ, VASP relaxed 42 defect structures with PBEsol, and then, with r²SCAN, the best at each charge that the defect held. A relaxation stops, often at its first step in the second functional, once it is predicted to gain under 4 meV more in the first or 8 meV in the second (16 after its first step), and that gain is counted. One that runs out of steps may have up to 50 meV left. The size correction (after Kumagai and Oba) uses a static permittivity of 30 to 177 by axis.", "Only its likeliest places were calculated, so a lower one may have been missed.", "A guest that takes a host atom's site, and leaves that atom between the others, can count as this defect too, but the search often misses such forms. The values aren't compared with those of the two as separate defects, which may cost less.", "At a charge of +1 it has in effect taken one O's site in the first supercell, so the atom without a site is the host's.", "Only the nearest neighbours are listed, so longer bonds may be left out.", "Every value leaves out spin–orbit coupling, which in r²SCAN narrows the host's gap by 0.03 eV (1%).", "The host was relaxed with its symmetry kept. On a coarser k-mesh that both codes took, VASP's gap with the supercell's PAW files differs from our DFT code's in HSE06 by −0.056 eV (−1.4%), and in DD-RSH-CAM by +0.013 eV (+0.3%). The conduction-band bottom is set by our DFT code's gap, so depths below it from VASP's cells would change by as much against VASP's own.", "DD-RSH-CAM's share of exact exchange comes from the electronic permittivity in r²SCAN, and wasn't made self-consistent. Fitted to the screening in the random-phase approximation on r²SCAN's bands, its inverse range is 1.40 Å⁻¹.", "The search can miss a lower structure. In the quickest 59 settled defects of a random sample, twelve further random starting structures at each charge that they held lowered the least energy at some Fermi level by over 0.1 eV in 8, in r²SCAN's first supercell, and by up to 1.3 eV (26% of that gap). This record's search had no such random structures.", "To scale any error here, 0.1 eV is 2.6% of this crystal's gap in HSE06. The tests and other runs of ours that the methods' notes cite mostly used earlier builds of the programs."], "on r²SCAN": ["The band edges are HSE06's, by our DFT code, 3.9 eV apart, with the top placed by VASP. Aligned by the mean electrostatic potential, HSE06's valence-band top lies 0.43 eV below r²SCAN's, and its conduction-band bottom 0.46 eV above r²SCAN's, whose gap is 2.99 eV with the supercell's settings. Unless it is said below, a deep level stays put while those edges move, so its depth changes by that edge's shift.", "The defect's levels aren't settled, since at a charge of −1 a rearrangement reached the far half of the cell. Started from the same rearrangement, the perfect supercell gains nothing that matters in PBEsol, so the rearrangement is the defect's own, and reaches too far for this cell.", "The study goes on without counting those runs of the defect, so none of the numbers below is settled. As the Fermi level rises through the gap, the defect's charge goes from +1 to −1. (+1/−1) lies 1.50 eV above the valence-band top and 2.38 eV below the conduction-band bottom. It takes more than one electron at once (negative U), and there the charge 0 lies 0.18 eV higher.", "At a charge of −1, it has 1 Ti at 2.46 Å, 4 O at 2.51 to 2.74 Å, 2 Zr at 2.72 to 2.78 Å and 2 Pb at 2.73 to 2.76 Å, and one Pb atom has moved 0.9 Å away from it. At a charge of +1, it has 1 Ti at 2.37 Å, 1 Zr at 2.47 Å, 3 O at 2.81 to 2.88 Å and 1 Pb at 2.89 Å, and one O atom has moved 2.5 Å away from it, and two O have formed a bond of 1.48 Å.", "Formation energy, not settled: 2.64 eV with the Fermi level in mid-gap (1.59 eV at the valence-band top and 0.70 eV at the conduction-band bottom), with chemical potentials of zero.", "At a charge of 0 the defect can capture an electron from the conduction-band bottom, which frees 2.56 eV. Its luminescence isn't settled, since its levels aren't, so these numbers are only for information. The atoms then rearrange, by 27.4 amu^½ Å in mass-weighted distance, and give 1.05 eV to phonons, so the emission peaks at 1.51 eV. Of that relaxation, 0.22 eV is the correction for the cell's size, mostly for the ions' polarisation beyond it. The motion and its forces are only those within the cell. An atom moves by 1.5 Å or more, even to the nearest copy of the final structure. By the forces that set off that motion, the phonons' mean energy is 78 meV, and so the Huang–Rhys factor is 13. That makes the band 0.68 eV wide at half its height in the cold, and 0.71 eV at 300 K. The two states' parabolas cross 0.54 eV up, which is the classical barrier to capture without light. Any error in HSE06's gap passes into these energies. This capture is at the level (0/−1), 1.32 eV above the valence-band top and 2.56 eV below the conduction-band bottom. That isn't among the levels above, since the state at a charge of 0 misses being stable by 0.18 eV where it comes nearest. In that state, with one unpaired electron and 87% of the atoms' spin on two O, it has 1 Ti at 2.39 Å, 1 Zr at 2.48 Å, 4 O at 2.78 to 2.91 Å and 1 Pb at 2.86 Å, and one O atom has moved 2.3 Å away from it. The guest has a host atom's site at a charge of 0 but not at −1, so the zero-phonon line and any relaxation energy include that rearrangement, which a capture may not bring about.", "At a charge of −1 at least one starting structure didn't settle, or moved atoms too far out for this cell, and is left out. The search stops at a charge of +1, though the defect may have more electrons to lose. So a level may be missing, and the formation energy too high where the Fermi level is low. Runs beyond it were made, but some didn't settle or moved atoms too far out for this cell.", "These further numbers aren't settled. Another state at a charge of −1 isn't counted, since a rearrangement reached the far half of the cell. If it is counted, then by r²SCAN's own states, at +1, 0 and −1, (+1/−1) lies 1.22 eV above the valence-band top. The formation energy in mid-gap is then 2.08 eV.", "The formation energies count from the elements at 0 K, and not from a real growth, since a compound that limits that is held out so that predictions can be checked on it. So they don't tell how readily the defect forms, and may be below zero."], "on HSE06": ["The defect's levels aren't settled, since at a charge of −1 a rearrangement reached the far half of the cell. Started from the same rearrangement, the perfect supercell gains nothing that matters in PBEsol, so the rearrangement is the defect's own, and reaches too far for this cell. The study goes on without counting those runs of the defect, so none of the numbers below is settled.", "Our DFT code then relaxed the perfect cell and five of the defect's structures in HSE06, on the same lattice. The perfect cell's atoms moved by up to 0.04 Å, which gained 0.07 eV, and the defect's structures were given the same moves beforehand. The valence-band top and the gap of 3.92 eV are HSE06's by our DFT code for the crystal's own cell, whose atoms were relaxed likewise, but on a k-mesh and with its symmetry kept. That widened the gap by 0.04 eV.", "At each structure's end our DFT code searched for a lower electronic state, with the net spin free. The atoms were held in that search, so it can miss a state that is lower only once they have moved. For the states that count it found none more than 0.03 eV lower.", "As the Fermi level rises through the gap, the defect's charge goes from +1 to −1. (+1/−1) lies 1.66 eV above the valence-band top and 2.26 eV below the conduction-band bottom. It takes more than one electron at once (negative U), and there the charge 0 lies 0.35 eV higher.", "Counting from the valence-band top, the study from r²SCAN's energies, in HSE06's gap of 3.88 eV on r²SCAN's structure, has (+1/−1) at 1.50 eV.", "At a charge of −1, it has 1 Ti at 2.45 Å, 4 O at 2.49 to 2.73 Å, 2 Zr at 2.73 to 2.77 Å and 2 Pb at 2.74 to 2.77 Å, and one Pb atom has moved 0.9 Å away from it. At a charge of +1, it has 1 Ti at 2.38 Å, 1 Zr at 2.46 Å and 3 O at 2.81 to 2.89 Å, and one O atom has moved 2.5 Å away from it, and two O have formed a bond of 1.42 Å.", "The defect's own relaxation in HSE06 gained 0.11 eV at +1, 0.07 eV at 0 and 0.06 eV at −1.", "At a charge of 0 the defect can capture an electron from the conduction-band bottom, which frees 2.61 eV. Its luminescence isn't settled, since its levels aren't, so these numbers are only for information. The atoms then rearrange, by 27.5 amu^½ Å in mass-weighted distance, and give 1.20 eV to phonons, so the emission peaks at 1.42 eV. Of that relaxation, 0.24 eV is the correction for the cell's size, mostly for the ions' polarisation beyond it. The motion and its forces are only those within the cell. An atom moves by 1.5 Å or more, even to the nearest copy of the final structure. By the forces that set off that motion, the phonons' mean energy is 83 meV, and so the Huang–Rhys factor is 14. That makes the band 0.74 eV wide at half its height in the cold, and 0.77 eV at 300 K. The two states' parabolas cross 0.42 eV up, which is the classical barrier to capture without light. Any error in HSE06's gap passes into these energies. This capture is at the level (0/−1), 1.30 eV above the valence-band top and 2.61 eV below the conduction-band bottom. That isn't among the levels above, since the state at a charge of 0 misses being stable by 0.35 eV where it comes nearest. In that state, with one unpaired electron and 88% of the atoms' spin on two O, it has 1 Ti at 2.40 Å, 1 Zr at 2.47 Å, 4 O at 2.78 to 2.91 Å and 1 Pb at 2.90 Å, and one O atom has moved 2.3 Å away from it. The guest has a host atom's site at a charge of 0 but not at −1, so the zero-phonon line and any relaxation energy include that rearrangement, which a capture may not bring about.", "At a charge of −1 at least one starting structure didn't settle, or moved atoms too far out for this cell, and is left out. The search stops at a charge of +1, though the defect may have more electrons to lose. So a level may be missing where the Fermi level is low. Runs beyond it were made, but some didn't settle or moved atoms too far out for this cell.", "These further numbers aren't settled. Another state at a charge of −1 isn't counted, since a rearrangement reached the far half of the cell before the hybrid's own relaxation. If it is counted, then by HSE06's own states, at +1, 0 and −1, (+1/−1) lies 1.33 eV above the valence-band top."], "on DD-RSH-CAM": ["The defect's levels aren't settled, since at a charge of −1 a rearrangement reached the far half of the cell. Started from the same rearrangement, the perfect supercell gains nothing that matters in PBEsol, so the rearrangement is the defect's own, and reaches too far for this cell. The study goes on without counting those runs of the defect, so none of the numbers below is settled.", "Our DFT code then relaxed the perfect cell and five of the defect's structures in DD-RSH-CAM, on the same lattice. The perfect cell's atoms moved by up to 0.06 Å, which gained 0.17 eV, and the defect's structures were given the same moves beforehand. The valence-band top and the gap of 4.42 eV are DD-RSH-CAM's by our DFT code for the crystal's own cell, whose atoms were relaxed likewise, but on a k-mesh and with its symmetry kept. That widened the gap by 0.05 eV. DD-RSH-CAM's share of exact exchange falls from 100% at short range to 16% at long range, which is the inverse of the crystal's electronic permittivity, and is half way between at 0.3 Å. Where a band edge is made of d levels whose shell isn't full, DD-RSH-CAM's gap can be far too wide: by 1 to 3 eV in the monoxides from MnO to NiO (Liu et al., 2020, J. Phys.: Condens. Matter 32, 015502). In our tests it is 0.7 eV too wide in TiO₂, whose shell is empty, and in LiCoO₂, whose cobalt has no moment, it is 6.5 eV where HSE06 gives 4.2.", "At each structure's end our DFT code searched for a lower electronic state, with the net spin free. The atoms were held in that search, so it can miss a state that is lower only once they have moved. For the states that count it found none more than 0.03 eV lower.", "As the Fermi level rises through the gap, the defect's charge goes from +1 to −1. (+1/−1) lies 2.07 eV above the valence-band top and 2.35 eV below the conduction-band bottom. It takes more than one electron at once (negative U), and there the charge 0 lies 0.28 eV higher.", "Counting from the valence-band top, the study from r²SCAN's energies, in HSE06's gap of 3.9 eV, has (+1/−1) at 1.50 eV. That puts (+1/−1) 2.38 eV below HSE06's conduction-band bottom.", "At a charge of −1, it has 1 Ti at 2.44 Å, 4 O at 2.47 to 2.73 Å, 2 Zr at 2.73 to 2.77 Å and 2 Pb at 2.74 to 2.78 Å, and one Pb atom has moved 0.9 Å away from it. At a charge of +1, it has 1 Ti at 2.38 Å, 1 Zr at 2.47 Å and 3 O at 2.80 to 2.90 Å, and one O atom has moved 2.5 Å away from it, and two O have formed a bond of 1.41 Å.", "The defect's own relaxation in DD-RSH-CAM gained 0.25 eV at +1, 0.20 eV at 0 and 0.14 eV at −1.", "At a charge of 0 the defect can capture an electron from the conduction-band bottom, which frees 2.63 eV. Its luminescence isn't settled, since its levels aren't, so these numbers are only for information. The atoms then rearrange, by 27.3 amu^½ Å in mass-weighted distance, and give 1.25 eV to phonons, so the emission peaks at 1.38 eV. Of that relaxation, 0.26 eV is the correction for the cell's size, mostly for the ions' polarisation beyond it. The motion and its forces are only those within the cell. An atom moves by 1.5 Å or more, even to the nearest copy of the final structure. By the forces that set off that motion, the phonons' mean energy is 88 meV, and so the Huang–Rhys factor is 14. That makes the band 0.78 eV wide at half its height in the cold, and 0.81 eV at 300 K. The two states' parabolas cross 0.38 eV up, which is the classical barrier to capture without light. Any error in DD-RSH-CAM's gap passes into these energies. This capture is at the level (0/−1), 1.79 eV above the valence-band top and 2.63 eV below the conduction-band bottom. That isn't among the levels above, since the state at a charge of 0 misses being stable by 0.28 eV where it comes nearest. In that state, with one unpaired electron and 90% of the atoms' spin on two O, it has 1 Ti at 2.41 Å, 1 Zr at 2.47 Å and 4 O at 2.78 to 2.93 Å, and one O atom has moved 2.3 Å away from it. The guest has a host atom's site at a charge of 0 but not at −1, so the zero-phonon line and any relaxation energy include that rearrangement, which a capture may not bring about.", "At a charge of −1 at least one starting structure didn't settle, or moved atoms too far out for this cell, and is left out. The search stops at a charge of +1, though the defect may have more electrons to lose. So a level may be missing where the Fermi level is low. Runs beyond it were made, but some didn't settle or moved atoms too far out for this cell.", "These further numbers aren't settled. Another state at a charge of −1 isn't counted, since a rearrangement reached the far half of the cell before the hybrid's own relaxation. If it is counted, then by DD-RSH-CAM's own states, at +1, 0 and −1, (+1/−1) lies 1.67 eV above the valence-band top."]}, "run_times": ["HSE06 single point, with a search for lower states, in our DFT code, 2 runs (60 to 61 atoms): 138 to 232 s each on 8 vCPUs (AMD EPYC).", "HSE06 relaxation, with a search for lower states, in our DFT code, 6 runs (60 to 61 atoms): 218 to 821 s each on 8 vCPUs (AMD EPYC, Intel Xeon).", "HSE06 band edges of the host in our DFT code (10 atoms): 26 s on 16 vCPUs (AMD EPYC).", "HSE06 relaxation of the host's own cell in our DFT code (10 atoms): 149 s on 8 vCPUs (Intel Xeon).", "HSE06 band edges of the host in our DFT code (10 atoms): 80 s on 8 vCPUs (Intel Xeon).", "DD-RSH-CAM single point, with a search for lower states, in our DFT code, 2 runs (60 to 61 atoms): 504 to 562 s each on 8 vCPUs (AMD EPYC, Intel Xeon).", "DD-RSH-CAM relaxation, with a search for lower states, in our DFT code, 7 runs (60 to 61 atoms): 348 to 3,628 s each on 8 vCPUs (AMD EPYC, Intel Xeon).", "DD-RSH-CAM band edges of the host in our DFT code (10 atoms): 46 s on 16 vCPUs (AMD EPYC).", "DD-RSH-CAM relaxation of the host's own cell in our DFT code (10 atoms): 126 s on 8 vCPUs (AMD EPYC).", "DD-RSH-CAM band edges of the host in our DFT code (10 atoms): 94 s on 8 vCPUs (AMD EPYC)."]}